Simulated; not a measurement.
{"formula": "C6H8Cl8N4Pt", "space_group": "Pnnm", "property": "spin–orbit splittings at the band edges", "method": {"name": "r²SCAN with spin–orbit coupling", "program": "dft", "known_error": "In our tests on 11 semiconductors with no atom heavier than tellurium, r²SCAN's split-off energies were typically 5% under the measured ones (in Carrier and Wei, arXiv:cond-mat/0403409), while its gaps are usually too narrow, and its spin splittings have had only one test against measurement (Sakano et al., arXiv:1205.3005)."}, "notes": ["The bands, and so the gap, were made self-consistent with spin–orbit coupling, with no atom moved.", "The crystal has an inversion, which with time reversal keeps every level twofold, so no band's spins are split.", "Coordinates of k are in the reciprocal axes of the conventional cell.", "The remaining notes are on the crystal's structure and ground state.", "In a crystal of molecules, the gap in r²SCAN+rVV10 was typically 35 to 45% narrower than by G₀W₀ in our tests.", "With spin–orbit coupling a gap in r²SCAN+rVV10 is usually too narrow, so it needn't be nearer the real one than the gap without."], "values": {"r²SCAN_gap_without_the_coupling_eV": 2.38, "r²SCAN_gap_with_the_coupling_eV": 2.27, "valence_top_at": "zone-boundary point k = (0.5, 0, 0.5)", "conduction_bottom_at": "zone-boundary point k = (0.5, 0, 0.5)", "valence_spin_splitting_meV": 0, "valence_spin_splitting_coefficient_α_eV_Å": 0, "conduction_spin_splitting_meV": 0, "conduction_spin_splitting_coefficient_α_eV_Å": 0}, "structure": {"cell": {"a": 7.508, "b": 15.422, "c": 6.804}, "sites": [["Pt", "2a", 0, 0, 0], ["C", "4g", 0.2441, 0.3167, 0], ["C", "4g", 0.4419, 0.2107, 0], ["C", "4g", 0.4688, 0.7126, 0], ["N", "4g", 0.2633, 0.2308, 0], ["N", "4g", 0.4053, 0.3522, 0], ["H", "4g", 0.1581, 0.1884, 0], ["H", "4g", 0.3289, 0.6981, 0], ["H", "4g", 0.4296, 0.417, 0], ["H", "4g", 0.4878, 0.1446, 0], ["Cl", "4g", 0.0499, 0.3697, 0], ["Cl", "4g", 0.115, 0.8592, 0], ["Cl", "8h", 0.2064, 0.0371, 0.2414]], "relaxed_in": "r²SCAN+rVV10", "starting_structure": "a measured one from the Crystallography Open Database"}, "ground_state": {"method": "r²SCAN+rVV10", "program": "dft", "energy_above_hull_meV_per_atom": 136, "magnetic_order": "none"}, "notes_on_the_results": {"notes": ["Without the coupling, neither edge is a threefold level that lies clear of the other bands, so no split-off energy is given."]}, "run_times": {"this_property": ["r²SCAN single point, 2 runs (54 atoms): 6 s (18 k-points) and 14 s (48 k-points) on 16 vCPUs (AMD EPYC).", "r²SCAN single point with band energies, 2 runs (54 atoms, 18 k-points): 18 s (bands at 23 k-points) and 19 s (bands at 11 k-points) on 16 vCPUs (Intel Xeon).", "r²SCAN+SOC single point with band energies (54 atoms, 18 k-points, with a search for the band edges over many further k-points): 41 s on 16 vCPUs (Intel Xeon).", "Together these used 26 vCPU-minutes."]}}